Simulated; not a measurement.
{"material": "amorphous SiO₂/largely crystalline HfO₂ with an oxide layer of 50% Eu and 50% Lu, at 10.9×10¹⁴ cations/cm²", "family": "thinner and thicker dipole layers between amorphous silica and largely crystalline hafnia", "design": {"dopant": "Eu", "codopant": "Lu", "share": 50, "cations": 12}, "added_cations_1e14_per_cm2": {"Eu": 5.44, "Lu": 5.44}, "method": "Learned potentials made this structure. NEP89 quenched the two films, and PET-MAD relaxed them, and then, with every mass set to 25 u, melted the middle of the stack at 5000 K, held it at 3200 K for 4.5 ps, cooled it to 1400 K in 9 ps and then to 100 K, and relaxed it. r²SCAN in VASP at 420 eV (PAW, Γ point, dipole correction) then relaxed it for up to 12 steps, towards 0.12 eV/Å. Atoms tagged 0 stayed where the potentials put them, and those tagged 2 moved as one body. A threshold shift is the vacuum step of a blank, which is the same stack with a layer of HfO₂, less this stack's. The learned potential is poor for open 4f shells, so it melted Y in place of Eu, and only the DFT relaxation tells the two apart. There Eu is trivalent, with its 4f electrons held in the core, so their levels are left out of the gap. Our DFT code has no PAW file of Eu, Gd or Yb with 4f in the core, so VASP calculated these cells. The undoped ones are our DFT code's. The blank's layer has as many cations as this one. What HSE06 adds to the blank is taken from a blank with eight. No cell was tested for whether bonds still join the silica to the hafnia.", "check_against_measurements": "At this dose the method failed its check. With La, Al and Y, mean shifts from the blank were 0.37 V off, where predicting no shift gives 0.29, though the three came out in the measured order. From the stack with no layer, which wasn't the check's zero, they were 0.20 V off. The measured values were interpolated or scaled from other doses, and the other elements and quantities are unchecked at this one. No measured shift was compared for Eu. No measured shift was compared for Lu.", "limits": "There is no silicon channel, gate metal or fixed charge, and the layer was put at the interface by hand. The potentials have no explicit long-range electrostatics. PET-MAD's energies favour large dipoles more than r²SCAN's do, so it probably exaggerates differences between layers. The slab's free faces can set its gap. The melt's height is fixed by an assumed volume for each oxide, which the added thickness mostly repeats.", "note": "This is one small glass. Its step scatters from glass to glass by 0.6 to 1.2 V, depending on the layer, so only the mean of many is a prediction. A state's shares are of its weight inside VASP's PAW spheres, and another division would give other shares.", "zero_of_the_shifts": "The blank only adds HfO₂ to HfO₂, which should shift nothing, yet its vacuum step lies 0.41 ± 0.05 V from that of the stack with no layer, for an unknown cause. So the zero of these shifts is unsure by about that much, and those from the blank were mostly more negative than the measured ones.", "threshold_shift_of_all_cells_V": {"mean": -0.545, "standard_error": 0.083, "cells": 128, "mean_from_the_stack_with_no_layer": -0.135}, "r2SCAN": {"vacuum_step_hafnia_less_silica_eV": -1.748, "slab_gap_eV": 3.69, "highest_filled_state_shares": {"O": 0.93, "Si": 0.0, "Hf": 0.01, "Lu": 0.03, "Eu": 0.03}, "lowest_empty_state_shares": {"O": 0.14, "Si": 0.0, "Hf": 0.86, "Lu": 0.0, "Eu": 0.0}, "threshold_shift_V": 0.496, "largest_force_left_eV_per_angstrom": 0.16, "dopants": {"Eu": {"effective_coordination_number": 5.34, "oxygen_bond_angstrom": 2.313, "share_of_its_oxygens_on_Si": 0.5, "share_of_its_oxygens_on_Hf": 0.38}, "Lu": {"effective_coordination_number": 4.95, "oxygen_bond_angstrom": 2.179, "share_of_its_oxygens_on_Si": 0.32, "share_of_its_oxygens_on_Hf": 0.45}}, "Si_O_Si_bridges": 41, "oxygens_on_one_Si": 14, "O_O_bonds": 0}, "structure_from_the_learned_potentials": {"cell_angstrom": [10.5, 10.5, 31.0], "elements": "O O O O Si O O Si Si Si O O Si O O O O Si Si O O O O O Si Si O Si O O O O O Si Si Si O Si Si Si Si O O O O O O Si O O O O O O O O O O Si Si Si O O Si O O Si O O O Si O O O Hf O O Hf O O O Hf O O Hf O Hf Hf O O O O Hf Hf Hf O O O Hf Hf O O O O O O O Hf Hf Hf Hf O O Hf Hf O O O O Hf O O Hf Hf O Hf O Hf O O O Hf O O O O O O Hf O O O O O Lu Eu O Eu O O Lu Lu O O O O O Lu Lu O O Lu Eu O Eu O Eu O O O O O O Eu", "tags": "010010111110011101101110100110101000000001110010011010100001000001101110212112121222212221121112211222222211111112221111121121121212121222221211111111111111111111111111111111", "positions_angstrom": [[6.782, 2.084, 7.709], [0.75, 4.725, 10.913], [2.41, 1.189, 8.506], [6.141, 0.869, 5.469], [8.29, 2.596, 16.173], [6.708, 7.78, 6.738], [5.298, 7.232, 12.644], [0.225, 0.548, 11.629], [10.23, 5.5, 9.953], [3.589, 2.362, 15.744], [2.566, 3.819, 12.521], [4.824, 8.987, 5.59], [7.979, 6.825, 7.156], [4.75, 2.134, 12.197], [4.924, 6.06, 10.088], [0.224, 0.056, 15.317], [10.348, 5.186, 8.391], [2.55, 0.365, 9.925], [8.664, 7.212, 10.106], [9.706, 1.882, 8.112], [1.576, 1.166, 10.948], [3.629, 2.827, 17.324], [10.344, 7.128, 10.383], [5.014, 4.557, 7.906], [5.256, 0.779, 11.407], [10.426, 5.354, 6.776], [1.465, 5.712, 6.324], [9.609, 0.452, 14.255], [2.148, 9.349, 9.519], [2.702, 5.34, 8.602], [8.602, 5.539, 10.266], [10.083, 3.88, 6.219], [0.581, 9.519, 11.968], [9.359, 0.531, 8.946], [7.016, 2.098, 6.096], [4.957, 0.007, 6.197], [5.346, 5.989, 5.648], [6.513, 0.741, 8.566], [1.21, 9.049, 8.23], [5.143, 7.518, 6.257], [9.977, 2.309, 6.565], [8.13, 7.976, 11.41], [0.978, 6.004, 13.26], [4.062, 0.755, 15.727], [9.336, 6.486, 6.28], [7.905, 10.429, 8.585], [3.955, 0.154, 10.688], [2.366, 6.455, 7.475], [0.948, 1.643, 6.23], [5.943, 0.007, 12.649], [6.196, 1.112, 10.118], [7.331, 5.355, 7.345], [9.446, 2.413, 17.299], [8.602, 1.874, 5.756], [3.914, 3.647, 10.229], [1.222, 7.476, 8.02], [6.362, 3.542, 5.696], [3.753, 7.246, 7.12], [2.174, 0.802, 6.91], [4.57, 6.227, 11.68], [5.979, 4.816, 6.626], [10.334, 9.829, 8.505], [5.356, 10.391, 7.795], [4.13, 4.898, 9.222], [1.809, 9.721, 6.882], [2.938, 6.234, 11.655], [4.009, 3.499, 11.852], [3.577, 0.885, 6.09], [9.526, 0.774, 10.527], [10.22, 1.284, 12.979], [1.758, 5.188, 12.114], [8.545, 7.534, 8.475], [7.533, 5.637, 23.704], [8.934, 6.418, 17.794], [2.281, 6.756, 24.001], [0.242, 10.071, 20.389], [0.153, 4.69, 20.199], [9.283, 1.504, 24.002], [7.734, 10.029, 20.353], [7.531, 8.163, 23.512], [5.754, 4.221, 21.656], [4.031, 4.172, 25.101], [4.023, 2.915, 23.518], [5.782, 8.128, 25.464], [2.281, 1.507, 24.002], [5.753, 6.969, 21.855], [5.783, 6.754, 23.996], [4.031, 9.421, 25.099], [2.284, 5.322, 25.531], [2.456, 7.99, 16.655], [0.636, 7.187, 19.764], [0.528, 8.162, 23.515], [7.361, 8.38, 21.405], [9.082, 5.936, 15.91], [4.005, 3.086, 21.39], [5.785, 5.32, 25.524], [0.53, 2.913, 23.52], [5.623, 9.46, 21.626], [5.748, 0.367, 20.141], [5.783, 1.505, 24.001], [9.282, 2.877, 25.472], [2.279, 8.129, 25.47], [5.782, 0.069, 25.527], [2.283, 0.071, 25.528], [4.031, 0.39, 23.709], [7.531, 2.912, 23.517], [2.17, 5.284, 18.075], [9.238, 6.17, 19.737], [7.413, 3.024, 21.393], [0.637, 3.021, 21.309], [3.973, 8.299, 21.315], [7.886, 4.753, 20.404], [3.954, 9.673, 19.693], [0.532, 9.418, 25.099], [7.532, 9.417, 25.097], [9.283, 0.067, 25.529], [8.036, 4.115, 15.571], [4.132, 1.722, 19.865], [3.996, 6.88, 19.82], [2.203, 0.397, 20.015], [9.258, 7.352, 21.673], [7.532, 0.388, 23.71], [2.198, 5.639, 20.063], [5.843, 5.637, 20.184], [9.281, 8.126, 25.467], [0.652, 8.38, 21.381], [2.354, 9.502, 21.58], [7.534, 4.171, 25.097], [5.798, 1.698, 21.89], [9.281, 5.32, 25.526], [2.268, 4.241, 21.574], [0.532, 4.169, 25.104], [0.886, 2.072, 19.531], [5.781, 2.88, 25.469], [2.261, 6.978, 21.823], [0.532, 0.386, 23.709], [0.534, 5.635, 23.71], [2.281, 2.879, 25.474], [9.284, 6.754, 23.997], [4.023, 8.165, 23.515], [9.282, 2.14, 21.679], [4.031, 5.639, 23.709], [5.882, 0.066, 18.154], [5.872, 5.05, 18.199], [6.015, 1.03, 14.791], [10.142, 7.927, 12.802], [4.86, 3.027, 14.891], [9.247, 0.786, 19.181], [7.32, 7.218, 19.786], [0.251, 4.859, 16.076], [3.866, 9.655, 17.352], [4.155, 6.29, 17.538], [5.255, 8.016, 17.433], [7.512, 6.657, 14.711], [6.531, 9.586, 15.351], [2.254, 1.717, 21.806], [9.132, 9.684, 17.76], [5.503, 2.926, 18.205], [0.516, 9.174, 16.799], [2.087, 2.772, 15.395], [7.075, 2.065, 19.653], [7.081, 9.032, 17.312], [1.188, 3.28, 17.312], [4.995, 4.733, 12.383], [1.812, 6.22, 15.421], [8.862, 9.593, 13.693], [5.827, 5.082, 14.583], [1.897, 10.392, 18.083], [4.067, 4.41, 19.865], [4.061, 5.767, 15.484], [6.797, 2.147, 16.649], [8.447, 1.502, 14.888], [10.356, 7.456, 15.291], [6.88, 8.549, 13.431]]}, "structure_after_r2SCAN": {"cell_angstrom": [10.5, 10.5, 31.0], "elements": "O O O O Si O O Si Si Si O O Si O O O O Si Si O O O O O Si Si O Si O O O O O Si Si Si O Si Si Si Si O O O O O O Si O O O O O O O O O O Si Si Si O O Si O O Si O O O Si O O O Hf O O Hf O O O Hf O O Hf O Hf Hf O O O O Hf Hf Hf O O O Hf Hf O O O O O O O Hf Hf Hf Hf O O Hf Hf O O O O Hf O O Hf Hf O Hf O Hf O O O Hf O O O O O O Hf O O O O O Lu Eu O Eu O O Lu Lu O O O O O Lu Lu O O Lu Eu O Eu O Eu O O O O O O Eu", "tags": "010010111110011101101110100110101000000001110010011010100001000001101110212112121222212221121112211222222211111112221111121121121212121222221211111111111111111111111111111111", "positions_angstrom": [[6.782, 2.084, 7.709], [0.603, 4.593, 10.881], [2.41, 1.189, 8.506], [6.141, 0.869, 5.469], [7.898, 2.67, 15.956], [6.708, 7.78, 6.738], [4.996, 7.345, 12.575], [0.187, 0.62, 11.645], [10.136, 5.442, 9.942], [3.221, 2.34, 15.457], [2.461, 3.79, 12.458], [4.824, 8.987, 5.59], [7.979, 6.825, 7.156], [4.72, 2.195, 12.165], [4.859, 6.108, 10.058], [-0.138, 0.19, 15.324], [10.348, 5.186, 8.391], [2.5, 0.386, 9.93], [8.595, 7.18, 10.081], [9.706, 1.882, 8.112], [1.538, 1.215, 10.938], [3.214, 2.727, 17.063], [10.267, 7.067, 10.399], [5.014, 4.557, 7.906], [5.2, 0.852, 11.352], [10.426, 5.354, 6.776], [1.465, 5.712, 6.324], [9.351, 0.568, 14.151], [2.126, 9.36, 9.531], [2.702, 5.34, 8.602], [8.503, 5.508, 10.211], [10.083, 3.88, 6.219], [0.56, 9.605, 12.015], [9.359, 0.531, 8.946], [7.016, 2.098, 6.096], [4.957, 0.007, 6.197], [5.346, 5.989, 5.648], [6.513, 0.741, 8.566], [1.21, 9.049, 8.23], [5.143, 7.518, 6.257], [9.977, 2.309, 6.565], [8.015, 7.971, 11.335], [0.81, 5.962, 13.156], [3.696, 0.735, 15.425], [9.336, 6.486, 6.28], [7.905, 10.429, 8.585], [3.914, 0.203, 10.661], [2.366, 6.455, 7.475], [0.948, 1.643, 6.23], [5.836, 0.07, 12.594], [6.177, 1.153, 10.096], [7.331, 5.355, 7.345], [9.019, 2.465, 17.1], [8.602, 1.874, 5.756], [3.889, 3.632, 10.192], [1.222, 7.476, 8.02], [6.362, 3.542, 5.696], [3.753, 7.246, 7.12], [2.174, 0.802, 6.91], [4.371, 6.287, 11.608], [5.979, 4.816, 6.626], [10.334, 9.829, 8.505], [5.356, 10.391, 7.795], [4.13, 4.898, 9.222], [1.809, 9.721, 6.882], [2.748, 6.182, 11.5], [3.918, 3.526, 11.817], [3.577, 0.885, 6.09], [9.501, 0.783, 10.521], [10.104, 1.388, 12.946], [1.611, 5.127, 12.045], [8.545, 7.534, 8.475], [7.024, 5.792, 23.365], [8.484, 6.501, 17.573], [1.772, 6.911, 23.662], [-0.209, 10.197, 20.13], [-0.353, 4.829, 19.944], [8.774, 1.659, 23.663], [7.231, 10.186, 20.12], [7.022, 8.318, 23.173], [5.26, 4.358, 21.37], [3.522, 4.327, 24.762], [3.514, 3.071, 23.178], [5.273, 8.284, 25.124], [1.772, 1.662, 23.663], [5.265, 7.095, 21.53], [5.274, 6.91, 23.656], [3.522, 9.576, 24.759], [1.775, 5.477, 25.191], [2.1, 8.058, 16.564], [0.163, 7.309, 19.446], [0.02, 8.317, 23.175], [6.859, 8.514, 21.091], [8.73, 5.989, 15.728], [3.527, 3.203, 21.063], [5.276, 5.476, 25.185], [0.021, 3.068, 23.18], [5.125, 9.573, 21.325], [5.246, 0.485, 19.862], [5.274, 1.66, 23.661], [8.774, 3.032, 25.133], [1.77, 8.284, 25.131], [5.273, 0.224, 25.188], [1.774, 0.226, 25.189], [3.522, 0.545, 23.369], [7.022, 3.068, 23.177], [1.743, 5.358, 17.778], [8.76, 6.298, 19.493], [6.908, 3.174, 21.085], [0.153, 3.158, 21.005], [3.489, 8.41, 20.997], [7.389, 4.906, 20.138], [3.49, 9.762, 19.4], [0.023, 9.573, 24.76], [7.024, 9.572, 24.758], [8.774, 0.222, 25.19], [7.656, 4.198, 15.401], [3.611, 1.797, 19.599], [3.507, 6.96, 19.535], [1.753, 0.513, 19.747], [8.766, 7.49, 21.359], [7.024, 0.543, 23.371], [1.7, 5.762, 19.726], [5.379, 5.744, 19.893], [8.772, 8.281, 25.128], [0.179, 8.504, 21.065], [1.886, 9.607, 21.275], [7.025, 4.326, 24.758], [5.301, 1.84, 21.584], [8.772, 5.475, 25.187], [1.804, 4.358, 21.192], [0.024, 4.324, 24.764], [0.438, 2.183, 19.279], [5.272, 3.035, 25.129], [1.765, 7.102, 21.506], [0.024, 0.541, 23.37], [0.025, 5.79, 23.371], [1.772, 3.035, 25.135], [8.775, 6.909, 23.658], [3.514, 8.32, 23.175], [8.778, 2.298, 21.352], [3.522, 5.794, 23.37], [5.477, 0.127, 17.919], [5.442, 5.178, 17.887], [5.697, 1.046, 14.631], [10.021, 7.968, 12.751], [4.526, 3.034, 14.718], [8.773, 0.901, 18.917], [6.828, 7.373, 19.463], [-0.198, 4.82, 15.885], [3.459, 9.755, 17.105], [3.738, 6.468, 17.319], [4.84, 8.138, 17.157], [7.247, 6.714, 14.54], [6.32, 9.676, 15.239], [1.758, 1.855, 21.521], [8.747, 9.66, 17.599], [5.05, 3.063, 17.913], [0.129, 9.198, 16.681], [1.748, 2.802, 15.053], [6.509, 2.243, 19.366], [6.693, 9.056, 17.193], [0.799, 3.167, 17.024], [4.838, 4.81, 12.318], [1.461, 6.18, 15.349], [8.696, 9.704, 13.529], [5.536, 5.132, 14.517], [1.473, 10.524, 17.824], [3.664, 4.479, 19.518], [3.696, 5.79, 15.349], [6.411, 2.226, 16.436], [8.12, 1.61, 14.67], [10.039, 7.499, 15.171], [6.697, 8.592, 13.31]]}, "run_times": ["melt and quench of 2 cells with the learned potential PET-MAD, 64 runs (174 atoms): 2,977 to 5,186 s each on 4 vCPUs (AMD EPYC, Intel Xeon).", "r²SCAN relaxation in VASP, 128 runs (174 atoms): 2,202 to 7,858 s each on 16 vCPUs (AMD EPYC, Intel Xeon).", "HSE06 single point in VASP, 4 runs (174 atoms): 1,638 to 2,605 s each on 16 vCPUs (AMD EPYC, Intel Xeon)."]}